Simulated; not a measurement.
{"formula": "MgFeRh4Al2", "space_group": "P4/mmm", "property": "magnetic moments under pressure", "method": {"name": "r²SCAN, from cells of slightly less and more volume with the shape and atoms relaxed, at 0 K", "program": "dft", "known_error": "In our tests of r²SCAN on three strongly magnetic metals, the net moment's fall with pressure was within 12% of the measured one in two of them, but three times too small in YFe₂, and in 29 crystals whose d ln m/d ln V was 1 or more, another meta-GGA found no magnetic order in half, and typically differed by a factor of two in the rest."}, "notes": ["The remaining notes are on the crystal's structure and ground state.", "r²SCAN can give a metal moments that are too large, or that the real one lacks, and can choose the wrong order."], "structure": {"cell": {"a": 4.24, "c": 6.012}, "sites": [["Mg", "1a", 0, 0, 0], ["Fe", "1d", 0.5, 0.5, 0.5], ["Rh", "4i", 0, 0.5, 0.2563], ["Al", "1b", 0, 0, 0.5], ["Al", "1c", 0.5, 0.5, 0]], "relaxed_in": "r²SCAN", "starting_structure": "a calculated one from the Open Quantum Materials Database"}, "values": {"log_moment_slope_with_log_volume": 0.35, "hydrostatic_bulk_modulus_GPa": 193}, "ground_state": {"method": "r²SCAN", "program": "dft", "energy_above_hull_meV_per_atom": 0, "magnetic_order": "ferromagnetic"}, "notes_on_the_results": {"notes": ["With 2% less and more volume (steps of 0.02 in ln V), and the shape and atoms relaxed, in the same magnetic order, the pressure changes by +4.04 and −3.68 GPa, which is a bulk modulus of 193 GPa. Each 1% of volume changes a by 0.33% and c by 0.35%.", "The integral of the spin density's size, which is 0.65 μB per atom, changes by −0.71% when squeezed and by +0.70% when stretched, so d ln m/d ln V is 0.35. The net moment changes by −0.014 and +0.014 μB per formula unit."]}, "run_times": {"this_property": ["r²SCAN relaxation in a fixed cell, 5 runs (8 atoms, 810 k-points, spin-polarised): from 14 s (2 steps) to 17 s (3 steps) on 16 vCPUs (AMD EPYC), summing to 76 s."]}}